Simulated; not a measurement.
{"formula": "PbZrO3", "space_group": "Pm-3m", "property": "phonon spectrum", "method": {"name": "harmonic phonons by finite displacements in r²SCAN", "program": "Our DFT code for the forces and phonopy 4.13 for the interpolation, with our own scripts for the force constants and sums", "known_error": "In our tests of r²SCAN, 11 of 136 crystals with a measured structure had an imaginary mode, and in 7 crystals whose lowest mode was at 20i to 73i cm⁻¹, VASP's lay within 9 cm⁻¹ of it."}, "notes": ["The force constants are from frozen waves at 10 distinct wavevectors, on a superlattice that is at least 16 Å across.", "The LO–TO splitting is from Born charges and ε∞ found by perturbation theory in our DFT code with r²SCAN.", "The optical frequencies at Γ are without the shift of the longitudinal modes.", "The zone's boundary is listed only where a wave doubles the cell.", "The dispersion's lines are in the reciprocal axes of the conventional cell, and run from Γ up to the wave that doubles the primitive cell. A point with * is interpolated, which is least sure for the lowest branches, and can make a real mode imaginary. At ζ = 0 the longitudinal modes have their shift for that direction.", "A negative frequency is an imaginary one.", "The vibrations are calculated without spin–orbit coupling, which can shift them with such heavy atoms.", "The remaining notes are on the crystal's structure and ground state.", "The gap in r²SCAN is typically 20 to 30% too narrow, by our tests.", "With spin–orbit coupling a gap in r²SCAN is usually too narrow, so it needn't be nearer the real one than the gap without."], "caution": "Some of these results are doubtful; see the notes after them.", "structure": {"cell": {"a": 4.16}, "sites": [["Pb", "1a", 0, 0, 0], ["Zr", "1b", 0.5, 0.5, 0.5], ["O", "3c", 0, 0.5, 0.5]], "relaxed_in": "r²SCAN", "starting_structure": "a calculated one from the Materials Project"}, "values": {"has_imaginary_modes": true, "most_imaginary_frequency_cm-1": -181, "most_imaginary_at": "R", "highest_frequency_cm-1": 841, "optical_frequencies_at_gamma_cm-1": [-135, -135, -135, 104, 104, 104, 168, 168, 168, 546, 546, 546], "highest_longitudinal_frequency_at_gamma_cm-1": 690, "frequencies_at_zone_boundary_cm-1": {"R": [-181, -181, -181, -55, -55, -55, 300, 300, 300, 309, 309, 309, 591, 591, 841], "M": [-174, -88, -88, -20, 127, 151, 151, 224, 224, 317, 317, 370, 531, 600, 810], "X": [-57, -57, 71, 71, 93, 150, 159, 159, 204, 204, 209, 400, 540, 540, 751]}, "dispersion_cm-1": {"(ζ, 0, 0)": {"ζ = 0": [-135, -135, 0, 0, 0, 84, 104, 104, 104, 168, 168, 344, 546, 546, 690], "ζ = 1/8*": [-123, -123, 27, 27, 51, 112, 113, 119, 119, 169, 169, 352, 546, 546, 702], "ζ = 1/4": [-95, -95, 48, 48, 75, 131, 147, 147, 165, 174, 174, 371, 543, 543, 727], "ζ = 3/8*": [-68, -68, 64, 64, 88, 145, 158, 158, 194, 194, 198, 391, 541, 541, 745], "ζ = 1/2": [-57, -57, 71, 71, 93, 150, 159, 159, 204, 204, 209, 400, 540, 540, 751]}, "(ζ, ζ, 0)": {"ζ = 0": [-135, -135, 0, 0, 0, 84, 104, 104, 104, 168, 168, 344, 546, 546, 690], "ζ = 1/8*": [-123, -111, 45, 50, 52, 96, 116, 131, 151, 170, 195, 356, 545, 555, 709], "ζ = 1/4": [-119, -64, -38, 34, 99, 118, 158, 177, 181, 227, 252, 370, 540, 579, 758], "ζ = 3/8*": [-151, -84, -61, -34, 123, 145, 159, 210, 212, 289, 299, 374, 534, 595, 797], "ζ = 1/2": [-174, -88, -88, -20, 127, 151, 151, 224, 224, 317, 317, 370, 531, 600, 810]}, "(ζ, ζ, ζ)": {"ζ = 0": [-135, -135, 0, 0, 0, 84, 104, 104, 104, 168, 168, 344, 546, 546, 690], "ζ = 1/8*": [-115, -115, 52, 52, 55, 75, 128, 155, 155, 199, 199, 358, 554, 554, 718], "ζ = 1/4": [-100, -100, -89, 26, 39, 39, 215, 223, 223, 261, 261, 359, 575, 575, 785], "ζ = 3/8*": [-158, -144, -144, -53, -53, -39, 274, 277, 277, 300, 300, 334, 587, 587, 829], "ζ = 1/2": [-181, -181, -181, -55, -55, -55, 300, 300, 300, 309, 309, 309, 591, 591, 841]}}, "density_of_states": {"bin_width_cm-1": 50, "percent_of_modes": [4, 8, 7, 9, 10, 9, 3, 6, 0, 0, 4, 9, 0, 0, 1, 3, 2], "percent_imaginary": 23.5}, "mean_frequency_cm-1": null, "zero_point_energy_meV_per_atom": null, "vibrational_entropy_J_per_K_mol_atoms": null, "isochoric_heat_capacity_J_per_K_mol_atoms": null}, "ground_state": {"method": "r²SCAN", "program": "our DFT code", "energy_above_hull_meV_per_atom": 92, "magnetic_order": "none"}, "notes_on_the_results": {"notes": ["There are imaginary modes at 10 of the 10 wavevectors that were calculated. The lowest calculated mode is 181i cm⁻¹ at R. It has 100% of its kinetic energy on O. O moves furthest. So the crystal would distort at 0 K, unless zero-point motion prevents it. Heat can make such a structure stable, which harmonic phonons can't show.", "The sums over the modes don't count as values, since they need every mode to be real. With every imaginary mode, which is 23.5% of all, taken as a real one of the same size, the sums over the zone give a mean frequency of 259 cm⁻¹, a zero-point energy of 48.2 meV per atom, and at 298 K an entropy of 30.9 and a heat capacity of 21.1 J/(K·mol of atoms). The lowest gap in the spectrum runs from 400 to 531 cm⁻¹.", "The remaining notes are on the crystal's structure and ground state.", "Another structure of this formula, a measured one (COD 2003071) in space group Pbam, lies 58 meV per atom below the crystal."]}, "run_times": {"this_property": ["Our DFT code, r²SCAN single point, 10 runs: from 5 s (5 atoms, 256 k-points) to 22 s (10 atoms, 128 k-points) on 4 vCPUs (AMD EPYC), summing to 2.5 min.", "Our DFT code, r²SCAN single point, 15 runs (20 atoms, 64 k-points): 9 to 12 s each on 16 vCPUs (AMD EPYC), summing to 2.7 min.", "Our DFT code, r²SCAN DFPT permittivity and Born charges with their ground state (5 atoms, 256 k-points, further k-points of its own for the field's response): 10 s on 4 vCPUs (AMD EPYC).", "phonopy, phonon spectrum and thermal properties from given force constants (5 atoms): 2 s on 4 vCPUs (AMD EPYC).", "phonopy, phonon density of states from given force constants (5 atoms): 2 s on 4 vCPUs (Intel Xeon).", "phonopy, phonon dispersion from given force constants (5 atoms): 1 s on 4 vCPUs (Intel Xeon).", "Together these used 54 vCPU-minutes."]}}